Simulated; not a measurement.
{"formula": "AlSnSbO6", "space_group": "P-31c", "property": "point defect", "of": {"defect": "Al on Sn's site"}, "method": {"name": "r²SCAN supercell at one k-point, searched from several starting structures in PBEsol, relaxed in VASP, given its energies by single points in our DFT code, corrected for its size, and set against HSE06's band edges", "program": "VASP 6.6.1 for the supercells' structures, with our DFT code for their energies, our DFT code for the band edges and the permittivity, and pydefect 0.10.1 for the correction", "known_error": "This sort of defect wasn't checked systematically, but donors' levels deeper than 0.1 eV were 0.4 eV from measured ones on average, and anion vacancies' 0.6 eV, and localised holes were up to 0.8 eV too deep; formation energies were 0.5 eV off for Schottky and Frenkel pairs, nearly all in halides, and a like calculation of neutral oxygen vacancies was 0.8 eV off. All those tests but the oxygen vacancies' had VASP's energies for the supercells, and not our DFT code's. The cells weren't relaxed again in our DFT code, which would usually change the energies only slightly. A capture's relaxation and emission peak are more sensitive to that."}, "notes": ["Charges from +1 to −1 were calculated, in a supercell of 72 atoms whose images lie 10.0 Å apart. There, at one mean-value k-point, away from Γ, VASP relaxed nine defect structures with PBEsol, and then, with r²SCAN, the best at each charge that the defect held. A relaxation stops, often at its first step in the second functional, once it is predicted to gain under 4 meV more in the first or 8 meV in the second, and that gain is counted. One that runs out of steps may have up to 50 meV left. The size correction (after Kumagai and Oba) uses a static permittivity of 10.7 to 12.3 by axis.", "O₂ is taken as no richer than at 1000 K and 1 bar, and all else is at 0 K.", "The remaining notes are on the crystal's structure and ground state.", "The gap in r²SCAN is typically 20 to 30% too narrow, by our tests."], "caution": "Some of these results are doubtful; see the notes after them.", "values": {"host_band_gap_eV": 3.56, "stable_charges": [0, -1], "further_charges_may_be_stable": true, "transition_levels": [{"charges": "0/-1", "above_valence_band_eV": 1.41, "below_conduction_band_eV": 2.15, "kind": "hole localised at the defect"}], "formation_energy_with_fermi_level_at_valence_band_top_eV": {"+1": null, "0": 2.5, "-1": 3.91}, "formation_energy_with_fermi_level_in_mid_gap_eV": 2.12, "growth_for_these_energies": {"favours_the_defect": "most", "chemical_potentials_from_elements_at_0_K_eV": {"Al": -6.62, "Sn": -3.41}, "in_equilibrium_with": ["the phases into which the crystal would decompose, in its place", "O₂ gas at 1000 K and 1 bar", "solid SnO₂ from the Materials Project", "solid Al₂O₃ from the Materials Project"]}, "opposite_growth": {"chemical_potentials_from_elements_at_0_K_eV": {"Al": -7.19, "Sn": -3.41}, "in_equilibrium_with": ["the phases into which the crystal would decompose, in its place", "solid SnO₂ from the Materials Project", "solid AlSbO₄ from OQMD", "solid SbO₂ from the Materials Project"], "adds_to_formation_energy_eV": 0.57}, "unpaired_electrons": {"0": 1, "-1": 0}, "capture_of_a_carrier": {"charge_before": 0, "captures": "electron", "zero_phonon_line_eV": 2.15, "relaxation_energy_eV": 1.2, "mean_phonon_energy_meV": 63, "huang_rhys_factor": 19.2, "classical_barrier_to_nonradiative_capture_eV": 0.19, "emission_peak_if_radiative_eV": 0.95, "emission_width_at_300_K_eV": 0.71}}, "structure": {"cell": {"a": 4.997, "c": 8.867}, "sites": [["Al", "2c", "1/3", "2/3", 0.25], ["Sn", "2b", 0, 0, 0], ["Sb", "2d", "2/3", "1/3", 0.25], ["O", "12i", 0.0113, 0.3521, 0.1323]], "relaxed_in": "r²SCAN", "starting_structure": "a calculated one from the Alexandria database"}, "ground_state": {"method": "r²SCAN", "program": "our DFT code", "energy_above_hull_meV_per_atom": 42, "magnetic_order": "none"}, "notes_on_the_results": {"notes": ["Aligned by the mean electrostatic potential, HSE06's valence-band top lies 0.89 eV below r²SCAN's, and its conduction-band bottom 0.17 eV above r²SCAN's, whose gap is 2.49 eV with the supercell's settings. These values leave out spin–orbit coupling, which hardly changes the ground state's gap. Unless it is said below, a deep level stays put while those edges move, so its depth changes by that edge's shift.", "The formation energies and levels are from single points in our DFT code with r²SCAN, at the same k-point, on the structures that VASP relaxed: the perfect cell's and the defect's at charges of +1, 0 and −1, and also as the trapped hole distorts it. The elements' energies are our DFT code's too, as the chemical potentials are. The structures, the spins, the orbitals that decide which states count and the relaxation that follows a capture are VASP's. So are r²SCAN's own gap and band edges above, and the energy by which the perfect crystal traps a carrier, which therefore compares only roughly with the energies here.", "At the level (0/−1) the hole is localised on a single O (one with 2 Al and 1 Sb neighbours). Its energy is taken from the orbital that it empties, in the distorted cell with that orbital filled, since r²SCAN would spread it out, and moves with the valence-band top from r²SCAN to HSE06. It isn't known whether the defect can turn positive, since no starting structure put a second hole into the first one's distortion.", "At a charge of −1, it has 6 O at 2.01 Å, where Sn had 6 O at 2.09 Å. At a charge of 0 the defect has the localised hole. 75% of its orbital is on one O, with 10% on another O nearby. The first O's 2 bonds to Al, of 1.92 to 2.01 Å, lengthen by between 0.08 and 0.18 Å, and its bond to Sb, of 1.97 Å, lengthens by 0.12 Å.", "At a charge of +1 it or the atoms near it can rearrange, but the best such structure that was found didn't come out stable: it has 6 O at 1.84 to 2.05 Å, where Sn had 6 O at 2.09 Å, and lies 0.3 Å off the site, and one O atom has moved 0.8 Å off its site, and two O have formed a bond of 1.56 Å.", "These energies put the crystal 42 meV per atom above its competing phases of other formulas, so it is taken as level with them, which narrows the chemical potentials' range or fixes them.", "At a charge of 0 the defect can capture an electron from the conduction-band bottom, which frees 2.15 eV. The atoms then move, by 2.3 amu^½ Å in mass-weighted distance, and give 1.20 eV to phonons, so the emission peaks at 0.95 eV. Of that relaxation, 0.35 eV is the correction for the cell's size, mostly for the ions' polarisation beyond it. The motion and its forces are only those within the cell. By the forces that set off that motion, the phonons' mean energy is 63 meV, and so the Huang–Rhys factor is 19. That makes the band 0.65 eV wide at half its height in the cold, and 0.71 eV at 300 K. The two states' parabolas cross 0.19 eV up, which is the classical barrier to capture without light. Any error in HSE06's gap passes into these energies. Stiff modes rule the phonons' mean energy, so the Huang–Rhys factor is a lower bound. In our tests in GaN, this method's emission peaks were 0.15 to 0.9 eV too low.", "By this method a hole also traps itself in the perfect crystal, by 0.66 eV, so no more than the rest of its depth binds it to the defect.", "Only the nearest neighbours are listed, so longer bonds may be left out. HSE06 often makes so wide a gap too narrow, by a few tenths of an eV or, in the widest, by over 2 eV, so levels may lie further from one edge or both than is given, and one just inside the true gap may be missed. The edges' error also passes into the formation energies of charged states, and of those with a shallow or localised carrier.", "With two or more holes, this defect may have a lower structure than the search found, since two O atoms can then bond, and not every pair was tried. So the values that this is likeliest to change aren't given, and the others are for the structures that were found."]}, "run_times": {"this_property": ["Our DFT code, r²SCAN single point (18 atoms, 75 k-points): 11 s on 4 vCPUs (Intel Xeon).", "Our DFT code, HSE06 single point with band energies (18 atoms, 75 k-points, bands at 1 k-point): 76 s on 16 vCPUs (Intel Xeon).", "Our DFT code, r²SCAN single point with band energies (18 atoms, 144 k-points, bands at 4 k-points): 13 s on 4 vCPUs (Intel Xeon).", "Our DFT code, r²SCAN DFPT Γ-point phonons, permittivity and Born charges with their ground state (18 atoms, 75 k-points, further k-points of its own for the field's response): 55 s on 16 vCPUs (Intel Xeon).", "pydefect, finite-size charge corrections, 14 runs: 2 to 3 s each on 4 vCPUs, summing to 29 s.", "Our DFT code, r²SCAN single point, 5 runs (72 atoms, 1 k-point): from 11 s to 26 s (spin-polarised) on 4 vCPUs (Intel Xeon), summing to 78 s.", "Our DFT code, r²SCAN single point with band energies (18 atoms, 144 k-points, bands at 14 k-points): 26 s on 4 vCPUs (Intel Xeon).", "Its runs, timed or not, include those on the perfect crystal, and any on an element, but not those behind its hull of competing phases."]}}